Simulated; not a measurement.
{"formula": "Ba2Mg3Ga2", "space_group": "C2/m", "property": "plasma frequency and Fermi velocity", "method": {"name": "r²SCAN", "program": "The DFT code and BoltzTraP2 26.3.1", "known_error": "In our tests on 28 metals, its plasma frequencies missed the measured ones by 13% in the median and were mostly too high, most of all in the magnets Fe and FeSn, at 1.7 and 2.6 times the measured."}, "notes": ["BoltzTraP2 interpolated the bands from 741 irreducible k-points. The sums over the Fermi surface are at 300 K, without spin–orbit coupling. The plasma frequency is Drude's, unscreened. All electrons are taken to have one mean free path λ, which isn't calculated. Correlations that make electrons heavier are left out."], "values": {"plasma_frequency_eV": 3.26, "rms_fermi_velocity_1e5_m_per_s": 5.15, "resistivity_times_mean_free_path_1e-16_ohm_m2": 25.4, "lowest_plasma_frequency_eV": 2.27, "highest_plasma_frequency_eV": 3.72, "resistivity_times_mean_free_path_along_best_axis_1e-16_ohm_m2": 19.6, "resistivity_times_mean_free_path_along_worst_axis_1e-16_ohm_m2": 44.7}, "structure": {"cell": {"a": 11.806, "b": 4.769, "c": 7.672, "beta": 102}, "sites": [["Ba", "4i", 0.3883, 0, 0.6294], ["Mg", "2a", 0, 0, 0], ["Mg", "4i", 0.3053, 0, 0.1007], ["Ga", "4i", 0.1208, 0, 0.7373]], "relaxed_in": "r²SCAN", "starting_structure": "a calculated one from the Alexandria database"}, "ground_state": {"method": "r²SCAN", "program": "dft", "energy_above_hull_meV_per_atom": 45, "magnetic_order": "none"}, "notes_on_the_results": {"notes": ["The plasma frequency is 3.72 eV along b, 3.60 at 22° from [101] and 2.27 at 2° from [10−1], with a root mean square of 3.26. On their own k-mesh, these sums have 0.46 states per eV and atom at the Fermi level.", "The resistivity times λ is 19.6 × 10⁻¹⁶ Ω m² along b, 22.3 at 25° from [101] and 44.7 along [10−1], with a harmonic mean of 25.4."]}, "run_times": {"this_property": ["r²SCAN single point with band energies, 5 runs (7 atoms, 225 k-points): from 8 s (bands at 113 k-points) to 18 s (bands at 741 k-points) on 16 vCPUs (AMD EPYC), summing to 63 s.", "BoltzTraP2, band interpolation and Boltzmann transport, 3 runs (7 atoms, 5 bands): from 4 s (113 irreducible k-points) to 5 s (741 irreducible k-points) on 4 vCPUs (AMD EPYC), summing to 14 s.", "Together these used 18 vCPU-minutes."]}}